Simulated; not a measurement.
{"material": "amorphous SiO₂/largely crystalline HfO₂ with an oxide layer of 75% Mg and 25% Li", "family": "dipole layers between amorphous silica and largely crystalline hafnia", "design": {"dopant": "Mg", "codopant": "Li", "share": 25}, "added_cations_1e14_per_cm2": {"Li": 1.81, "Mg": 5.44}, "method": "Learned potentials made this structure. NEP89 quenched the two films, and PET-MAD relaxed them, and then, with every mass set to 25 u, melted the middle of the stack at 5000 K, held it at 3200 K for 4.5 ps, cooled it to 1400 K in 9 ps and then to 100 K, and relaxed it. r²SCAN at 500 eV (PAW, Γ point, dipole correction) then relaxed it for up to 12 steps, towards 0.12 eV/Å. Atoms tagged 0 stayed where the potentials put them, and those tagged 2 moved as one body. The undoped stacks' and crystalline oxides' values were calculated beforehand in the DFT code, with the same PAW files. A threshold shift is the vacuum step of a blank, which is the same stack with a layer of HfO₂, less this stack's.", "check_against_measurements": "This method missed its check: for six elements, differences between mean shifts were 0.32 V off, where 0.25 was allowed and predicting no change gives 0.44. That supports a large change's direction, and not its size. The other quantities are unchecked. No measured shift was compared for Li.", "limits": "There is no silicon channel, gate metal or fixed charge, and the layer was put at the interface by hand. The potentials have no explicit long-range electrostatics. PET-MAD's energies favour large dipoles more than r²SCAN's do, so it probably exaggerates differences between layers. The slab's free faces can set its gap. The melt's height is fixed by an assumed volume for each oxide, which the added thickness mostly repeats.", "note": "This is one small glass. Its step scatters from glass to glass by 0.6 to 1.2 V, depending on the layer, so only the mean of many is a prediction. A state's shares are as the DFT code divides it among the atoms, and another division would give other shares.", "zero_of_the_shifts": "The blank only adds HfO₂ to HfO₂, which should shift nothing, yet its vacuum step lies 0.26 ± 0.05 V from that of the stack with no layer, for an unknown cause. So the zero of these shifts is unsure by about that much, and those from the blank were mostly more negative than the measured ones.", "threshold_shift_of_all_cells_V": {"mean": -0.521, "standard_error": 0.086, "cells": 126, "mean_from_the_stack_with_no_layer": -0.262}, "r2SCAN": {"vacuum_step_hafnia_less_silica_eV": -2.123, "slab_gap_eV": 3.711, "highest_filled_state_shares": {"O": 0.96, "Si": 0.02, "Hf": 0.01, "Mg": 0.01, "Li": 0.0}, "lowest_empty_state_shares": {"O": 0.38, "Si": 0.0, "Hf": 0.62, "Mg": 0.0, "Li": 0.0}, "threshold_shift_V": 0.347, "largest_force_left_eV_per_angstrom": 0.081, "dopants": {"Li": {"effective_coordination_number": 3.49, "oxygen_bond_angstrom": 2.098, "share_of_its_oxygens_on_Si": 0.38, "share_of_its_oxygens_on_Hf": 0.88}, "Mg": {"effective_coordination_number": 4.44, "oxygen_bond_angstrom": 2.032, "share_of_its_oxygens_on_Si": 0.79, "share_of_its_oxygens_on_Hf": 0.63}}, "Si_O_Si_bridges": 38, "oxygens_on_one_Si": 20, "O_O_bonds": 0}, "structure_from_the_learned_potentials": {"cell_angstrom": [10.5, 10.5, 28.0], "elements": "O O Si O Si Si Si O O O O Si O O O O O O O Si O Si O Si O Si Si O O Si O Si O O O O O Si O O Si O Si Si O O Si O O O O Si Si O O O Si O Si O O O O O O O O Si O Si Si O O O O O Hf O O Hf Hf Hf O O Hf O O O O O Hf O O Hf Hf Hf Hf O O O O O Hf O Hf O O O Hf O O O O O O O Hf Hf Hf Hf Hf O Hf Hf O O O O O O Hf O O Hf O O O Hf O O Hf O O O Mg Mg O Mg O O O O O Mg Mg Li Mg O Li", "tags": "101011100100100101101010100100100100001110111010000001001110011101100010112121111111211222211212121111211221211222221111112121111111211112211111111111111111111", "positions_angstrom": [[3.41, 1.56, 9.96], [4.858, 1.587, 7.49], [5.15, 7.037, 9.309], [4.294, 5.002, 6.569], [1.238, 9.606, 13.75], [3.28, 2.409, 11.417], [3.996, 6.518, 14.461], [9.667, 4.363, 5.973], [8.791, 8.791, 8.116], [2.308, 8.932, 12.767], [9.619, 6.216, 7.636], [8.195, 3.984, 6.594], [4.683, 6.262, 10.701], [8.882, 0.385, 5.022], [7.023, 5.058, 6.238], [6.353, 4.234, 10.088], [2.601, 3.229, 5.757], [4.095, 1.555, 12.529], [8.138, 2.542, 10.488], [2.325, 1.642, 5.858], [0.596, 5.569, 11.66], [7.65, 1.052, 5.868], [3.429, 7.824, 15.298], [9.894, 7.629, 8.373], [7.071, 2.344, 14.337], [5.708, 5.776, 6.825], [1.197, 8.036, 6.097], [6.038, 8.029, 16.568], [0.794, 8.129, 7.694], [0.125, 5.529, 6.543], [4.459, 9.158, 11.376], [8.999, 10.402, 8.122], [2.305, 1.253, 7.461], [2.886, 5.943, 13.426], [0.942, 1.291, 5.115], [7.701, 0.554, 7.42], [5.988, 5.991, 8.413], [3.509, 1.893, 8.368], [6.577, 0.194, 10.472], [6.879, 8.712, 12.287], [5.338, 4.739, 11.244], [0.524, 9.231, 5.244], [6.009, 9.244, 11.005], [1.971, 8.055, 15.948], [1.77, 2.781, 11.885], [8.339, 3.732, 8.191], [8.869, 6.001, 15.254], [3.242, 3.494, 8.377], [4.696, 9.592, 6.934], [5.389, 7.23, 6.164], [7.774, 2.646, 5.815], [4.857, 0.524, 6.232], [4.173, 8.086, 6.841], [8.808, 5.125, 10.415], [3.883, 7.493, 8.335], [3.593, 0.827, 5.249], [7.916, 3.96, 9.761], [10.092, 5.399, 14.376], [9.792, 6.282, 11.072], [1.544, 5.079, 7.203], [6.196, 0.616, 5.334], [6.173, 8.208, 9.731], [8.421, 0.676, 12.205], [10.197, 7.355, 9.909], [0.556, 6.672, 5.476], [9.121, 0.342, 9.666], [4.042, 3.83, 11.254], [10.387, 0.167, 5.602], [2.803, 8.039, 5.981], [2.924, 4.26, 6.972], [8.0, 0.96, 10.698], [10.269, 0.291, 7.212], [5.035, 2.759, 19.699], [8.571, 0.989, 20.194], [6.154, 4.456, 21.155], [7.346, 2.387, 18.482], [1.879, 6.202, 22.131], [5.168, 6.19, 19.697], [0.401, 0.985, 18.93], [8.652, 1.257, 14.185], [6.356, 8.706, 14.679], [4.19, 2.869, 17.452], [10.32, 2.554, 13.762], [3.734, 7.534, 18.27], [9.564, 0.953, 21.909], [9.648, 3.004, 17.907], [2.061, 3.562, 14.71], [6.152, 0.955, 21.162], [8.35, 2.703, 22.256], [3.209, 7.954, 22.093], [7.042, 6.208, 20.536], [4.777, 2.721, 15.654], [9.914, 9.65, 17.563], [1.88, 9.699, 22.135], [4.192, 7.953, 20.294], [7.043, 2.704, 20.537], [0.992, 2.953, 18.768], [8.348, 6.197, 22.252], [3.941, 0.999, 18.191], [7.652, 9.713, 18.566], [6.104, 4.946, 12.633], [0.486, 7.774, 18.89], [9.566, 4.454, 21.896], [2.207, 9.306, 17.006], [7.976, 4.262, 17.885], [3.205, 0.951, 22.082], [0.128, 2.695, 21.193], [1.591, 6.62, 16.544], [7.043, 9.705, 20.54], [8.425, 4.436, 20.077], [7.99, 9.852, 14.561], [8.348, 9.699, 22.262], [0.127, 6.201, 21.196], [0.126, 9.699, 21.204], [6.152, 7.955, 21.163], [0.84, 4.448, 22.969], [4.164, 4.485, 20.317], [4.196, 0.926, 20.199], [1.11, 1.999, 15.305], [1.858, 6.222, 18.423], [1.028, 4.434, 13.282], [7.369, 6.327, 18.445], [9.565, 7.954, 21.905], [5.319, 6.403, 17.457], [3.207, 4.455, 22.081], [9.282, 6.822, 16.611], [7.993, 4.703, 15.889], [2.603, 9.673, 20.188], [2.039, 2.554, 17.14], [5.109, 7.317, 13.552], [8.896, 8.023, 18.129], [5.104, 9.667, 19.726], [0.839, 0.954, 22.978], [8.982, 0.982, 18.036], [5.103, 10.174, 14.4], [0.839, 8.544, 14.919], [2.738, 6.255, 20.341], [1.878, 2.7, 22.129], [0.838, 7.948, 22.976], [8.536, 7.884, 20.179], [1.164, 9.642, 18.625], [3.382, 4.647, 18.34], [9.669, 1.286, 16.009], [2.557, 2.723, 20.219], [5.244, 1.593, 14.158], [7.089, 6.654, 12.669], [5.917, 4.356, 17.581], [6.2, 4.08, 15.032], [8.929, 7.153, 12.098], [7.742, 6.908, 14.492], [0.614, 4.854, 18.928], [10.419, 10.162, 13.061], [4.788, 5.608, 15.571], [3.481, 7.488, 12.049], [3.792, 10.187, 12.907], [4.199, 9.581, 17.389], [8.805, 9.091, 12.715], [1.985, 0.435, 14.422], [0.391, 1.489, 12.186]]}, "structure_after_r2SCAN": {"cell_angstrom": [10.5, 10.5, 28.0], "elements": "O O Si O Si Si Si O O O O Si O O O O O O O Si O Si O Si O Si Si O O Si O Si O O O O O Si O O Si O Si Si O O Si O O O O Si Si O O O Si O Si O O O O O O O O Si O Si Si O O O O O Hf O O Hf Hf Hf O O Hf O O O O O Hf O O Hf Hf Hf Hf O O O O O Hf O Hf O O O Hf O O O O O O O Hf Hf Hf Hf Hf O Hf Hf O O O O O O Hf O O Hf O O O Hf O O Hf O O O Mg Mg O Mg O O O O O Mg Mg Li Mg O Li", "tags": "101011100100100101101010100100100100001110111010000001001110011101100010112121111111211222211212121111211221211222221111112121111111211112211111111111111111111", "positions_angstrom": [[3.425, 1.503, 9.94], [4.858, 1.587, 7.49], [5.14, 7.018, 9.301], [4.294, 5.002, 6.569], [1.224, 9.443, 13.714], [3.278, 2.304, 11.403], [4.009, 6.335, 14.369], [9.667, 4.363, 5.973], [8.791, 8.791, 8.116], [2.265, 8.791, 12.691], [9.619, 6.216, 7.636], [8.195, 3.984, 6.594], [4.673, 6.187, 10.663], [8.882, 0.385, 5.022], [7.023, 5.058, 6.238], [6.242, 4.104, 9.973], [2.601, 3.229, 5.757], [4.094, 1.445, 12.509], [8.095, 2.522, 10.5], [2.325, 1.642, 5.858], [0.52, 5.379, 11.559], [7.65, 1.052, 5.868], [3.433, 7.631, 15.212], [9.894, 7.629, 8.373], [7.094, 2.191, 14.247], [5.708, 5.776, 6.825], [1.197, 8.036, 6.097], [6.032, 7.832, 16.502], [0.794, 8.129, 7.694], [0.125, 5.529, 6.543], [4.454, 9.098, 11.389], [8.999, 10.402, 8.122], [2.305, 1.253, 7.461], [2.885, 5.781, 13.338], [0.942, 1.291, 5.115], [7.701, 0.554, 7.42], [5.988, 5.991, 8.413], [3.509, 1.893, 8.368], [6.569, 0.153, 10.498], [6.877, 8.625, 12.275], [5.292, 4.64, 11.171], [0.524, 9.231, 5.244], [6.0, 9.198, 11.014], [1.976, 7.835, 15.87], [1.753, 2.627, 11.853], [8.339, 3.732, 8.191], [8.852, 5.807, 15.157], [3.242, 3.494, 8.377], [4.696, 9.592, 6.934], [5.389, 7.23, 6.164], [7.774, 2.646, 5.815], [4.857, 0.524, 6.232], [4.173, 8.086, 6.841], [8.628, 5.146, 10.413], [3.883, 7.493, 8.335], [3.593, 0.827, 5.249], [7.838, 3.918, 9.733], [10.066, 5.227, 14.265], [9.75, 6.2, 11.036], [1.544, 5.079, 7.203], [6.196, 0.616, 5.334], [6.169, 8.172, 9.74], [8.462, 0.601, 12.165], [10.17, 7.313, 9.91], [0.556, 6.672, 5.476], [9.122, 0.352, 9.659], [3.981, 3.757, 11.256], [10.387, 0.167, 5.602], [2.803, 8.039, 5.981], [2.924, 4.26, 6.972], [7.987, 0.935, 10.688], [10.269, 0.291, 7.212], [5.064, 2.515, 19.618], [8.596, 0.754, 20.097], [6.184, 4.208, 21.05], [7.356, 2.13, 18.371], [1.91, 5.954, 22.027], [5.197, 5.95, 19.608], [0.417, 0.736, 18.859], [8.68, 1.105, 14.144], [6.348, 8.546, 14.609], [4.225, 2.642, 17.354], [10.328, 2.394, 13.703], [3.753, 7.277, 18.176], [9.595, 0.705, 21.805], [9.664, 2.773, 17.844], [2.044, 3.442, 14.666], [6.183, 0.707, 21.057], [8.381, 2.455, 22.151], [3.239, 7.706, 21.988], [7.072, 5.96, 20.432], [4.8, 2.544, 15.562], [9.935, 9.418, 17.472], [1.91, 9.451, 22.03], [4.221, 7.711, 20.195], [7.073, 2.456, 20.432], [1.009, 2.694, 18.692], [8.379, 5.95, 22.147], [4.014, 0.761, 18.077], [7.675, 9.475, 18.478], [6.113, 4.812, 12.536], [0.491, 7.519, 18.801], [9.596, 4.206, 21.792], [2.219, 9.064, 16.948], [7.989, 4.023, 17.779], [3.235, 0.704, 21.978], [0.158, 2.448, 21.088], [1.599, 6.391, 16.45], [7.073, 9.458, 20.435], [8.45, 4.191, 19.968], [7.974, 9.706, 14.526], [8.378, 9.452, 22.158], [0.157, 5.953, 21.091], [0.157, 9.451, 21.1], [6.182, 7.707, 21.059], [0.87, 4.201, 22.864], [4.197, 4.245, 20.213], [4.234, 0.682, 20.09], [1.136, 1.844, 15.221], [1.888, 5.969, 18.324], [1.039, 4.282, 13.192], [7.4, 6.091, 18.345], [9.595, 7.706, 21.8], [5.346, 6.175, 17.362], [3.237, 4.207, 21.976], [9.301, 6.611, 16.506], [7.997, 4.502, 15.797], [2.632, 9.424, 20.088], [2.068, 2.314, 17.07], [5.111, 7.156, 13.467], [8.925, 7.787, 18.033], [5.136, 9.419, 19.63], [0.869, 0.706, 22.874], [9.013, 0.748, 17.944], [5.075, 10.004, 14.381], [0.841, 8.348, 14.854], [2.76, 6.013, 20.243], [1.909, 2.453, 22.025], [0.868, 7.7, 22.872], [8.561, 7.637, 20.082], [1.168, 9.387, 18.554], [3.42, 4.421, 18.239], [9.726, 1.099, 15.948], [2.591, 2.468, 20.118], [5.295, 1.408, 14.093], [7.093, 6.525, 12.576], [5.937, 4.126, 17.519], [6.219, 3.931, 14.859], [8.959, 7.072, 12.116], [7.699, 6.71, 14.43], [0.66, 4.6, 18.866], [10.402, 10.041, 13.072], [4.809, 5.418, 15.469], [3.485, 7.39, 12.003], [3.723, 10.081, 12.919], [4.254, 9.366, 17.242], [8.811, 8.97, 12.683], [2.018, 0.253, 14.376], [0.337, 1.336, 12.102]]}, "run_times": ["melt and quench of 2 cells with the learned potential PET-MAD, 64 runs (159 atoms): 2,486 to 4,878 s each on 4 vCPUs (AMD EPYC, Intel Xeon).", "r²SCAN relaxation, 127 runs (159 atoms): 87 to 1,360 s each on 16 vCPUs (AMD EPYC, Intel Xeon).", "HSE06 single point, 4 runs (159 atoms): 569 to 758 s each on 16 vCPUs (Intel Xeon)."]}